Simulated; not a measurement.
{"formula": "EuRu4Sb12", "space_group": "Im-3", "property": "sound speeds, the Debye temperature, and rough estimates of the thermal conductivity", "method": {"name": "Christoffel's equation for sound, starting from the crystal as relaxed in r²SCAN+rVV10", "program": "dft", "run_in": "r²SCAN+rVV10", "by_quantity": ["Debye temperature, longitudinal speed of sound, transverse speed of sound: r²SCAN+rVV10, from the elastic constants"], "in_general": "The elastic constants, from strained cells in the ground state's own method, give the speeds and the Debye temperature. Cahill's model gives the conductivity of a glass, and Slack's formula a rough one for the crystal, with no scattering calculated and the anharmonicity guessed from Poisson's ratio. In our test on 51 measured crystals, with r²SCAN's elastic constants, Slack's was typically off by a factor of 2.6, either way. The ground state's own program gives the stresses. Our own scripts fit the elastic constants to them, and apply the published formulas."}, "values": {"longitudinal_sound_speed_of_a_polycrystal_in_km/s": 4.59, "shear_sound_speed_of_a_polycrystal_in_km/s": 2.51, "Debye_mean_of_the_sound_speeds_in_km/s": 2.78, "highest_sound_speed_in_any_direction_in_km/s": 4.93, "lowest_sound_speed_in_any_direction_in_km/s": 2.25, "acoustic_impedance_of_a_polycrystal_in_MRayl": 38.2, "Debye_temperature_from_the_elastic_constants_in_K": 288, "least_lattice_thermal_conductivity_at_300_K_by_Cahill's_model_in_W/(m_K)": 0.61, "lattice_thermal_conductivity_at_300_K_by_Slack's_formula_in_W/(m_K)": null}, "structure": {"cell": {"a": 9.304}, "sites": [["Eu", "2a", 0, 0, 0], ["Ru", "8c", 0.25, 0.25, 0.25], ["Sb", "24g", 0, 0.158, 0.3422]], "relaxed_in": "r²SCAN+rVV10", "starting_structure": "a calculated one from the Materials Project"}, "notes_on_the_results": {"notes": ["Sound, from the elastic constants by the DFT code's r²SCAN+rVV10: in a polycrystal 4.59 km/s lengthwise and 2.51 in shear, from a bulk modulus of 106 GPa, a shear modulus of 52.3 GPa and a density of 8.32 g/cm³. Its acoustic impedance is 38.2 MRayl.", "The three waves' speeds in km/s are 4.93, 2.25 and 2.25 along a. Over all directions they range from 2.25 to 4.93.", "Debye temperature: 288 K, from a mean speed of 2.78 km/s, which is over the single crystal's directions and weights the slowest waves most.", "Cahill's model gives 0.61 W/(m K) at 300 K for the conductivity that its lattice would have as a glass, which is roughly the least that it could have.", "In r²SCAN+rVV10 it is a metal, whose electrons carry and scatter heat, so Slack's estimate is left out."]}, "run_times": {"this_calculation": ["r²SCAN+rVV10 relaxation in a fixed cell for the elastic constants, 3 runs (17 atoms, 9×9×9 k-mesh, spin-polarised): from 2.0 min (3 steps) to 13 min (5 steps) on 16 vCPUs (AMD EPYC), summing to 26 min."]}}